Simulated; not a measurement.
{"formula": "CuGa4", "space_group": "Cmmm", "property": "orbital make-up of the electronic states", "method": {"name": "r²SCAN, with Löwdin's projections of the states", "program": "our DFT code", "known_error": "In our tests on 61 crystals, our DFT code and VASP agreed within 0.05 eV on a centre and 1 point on a share nine times in ten, but another choice of orbitals often changes a share by 10 to 60% of itself, and typically moves a centre by 0.1 eV, or by 0.3 for an early metal's d and 0.7 for a metal's p."}, "notes": ["Our DFT code projects the states on free atoms' orbitals, made orthogonal by Löwdin's method, and our own script averages over energy, so counts and shares are approximate.", "A shell's centre is the mean energy of the middle 80% of its filled states, over all its element's atoms, and its marks are the means around their 10% and 90% points. Its count includes its share of the bonds, so a formally empty shell has one too.", "Energies are from the Fermi level, and states are counted down to −12 eV, or −17 for Ga 4s and Ga 4p. A shell may have gaps between its marks, so its centre is a mean and needn't be a level. Weight in a distant band can pull a mark far out, and the centre too.", "Densities of states are of both spins, and are converged to about 5%, except beside narrow peaks and in dips. Those at the Fermi level are averaged over about 0.1 eV, so beside a steep edge they take in its tail.", "The rest of the states lies in shells that aren't named, such as most elements' outer s, or in no orbital, as between the atoms. Most metals' empty p shells aren't projected on, so their neighbours' counts and shares take in part of that weight."], "values": {"filled_shells": {"Cu 3d": {"electrons_per_atom": 9.6, "centre_eV": -3.9, "lower_mark_eV": -5.1, "upper_mark_eV": -2.9}, "Ga 4s": {"electrons_per_atom": 1.1, "centre_eV": -6.16, "lower_mark_eV": -9.9, "upper_mark_eV": -1.7}, "Ga 4p": {"electrons_per_atom": 2.0, "centre_eV": -3.71, "lower_mark_eV": -8.7, "upper_mark_eV": -0.6}}, "states_at_the_fermi_level_per_eV_per_atom": 0.33, "mean_states_per_eV_per_atom_in_ranges_from_the_fermi_level": {"−1.5 to 0 eV": 0.38, "−0.3 to 0 eV": 0.37, "0 to 0.3 eV": 0.32, "0 to 1.5 eV": 0.3}, "shares_at_the_fermi_level_percent": {"Ga 4p": 77, "Ga 4s": 13, "Cu 3d": 5, "the rest": 4}, "states_at_the_fermi_level_per_eV_per_atom_of_its_element": {"Cu 3d": 0.085, "Ga 4s": 0.054, "Ga 4p": 0.32}}, "structure": {"cell": {"a": 5.78, "b": 10.824, "c": 2.726}, "sites": [["Cu", "2a", 0, 0, 0], ["Ga", "8q", 0.2224, 0.3688, 0.5]], "relaxed_in": "r²SCAN", "starting_structure": "a calculated one from the Alexandria database"}, "ground_state": {"method": "r²SCAN", "program": "our DFT code", "energy_above_hull_meV_per_atom": 65, "magnetic_order": "none"}, "notes_on_the_results": {"notes": ["Within 1.5 eV of the Fermi level the density of states, per eV and atom and averaged over about 0.1 eV, is highest (0.45) at the lower end of that range. Within 1.5 eV of the Fermi level it is lowest (0.23) at +1.40 eV.", "The remaining notes are on the crystal's structure and ground state.", "The crystal's relaxation began in space group C2/c with 10 atoms in the primitive cell, and ended within 0.03 Å of the higher symmetry of space group Cmmm."]}, "run_times": {"this_property": ["Our DFT code, r²SCAN single point with density of states (5 atoms, 637 k-points, 4,056-point k-mesh for the density of states): 14 s on 16 vCPUs (AMD EPYC)."]}}